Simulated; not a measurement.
{"formula": "GeS2", "space_group": "P2_1/c", "property": "effective masses", "method": {"name": "r²SCAN+rVV10 without spin–orbit coupling or phonons, as the bare bands' conductivity masses, averaged over each edge's carriers at 300 K", "program": "The DFT code and BoltzTraP2 26.3.1", "known_error": "In our tests against HSE06 with spin–orbit coupling, r²SCAN's mean masses were 8% off for the electrons of 12 semiconductors and 13% off for the holes of nine, which were mostly too light."}, "notes": ["The layers lie in the ab plane.", "A carrier's mass is the harmonic mean over directions.", "The distance to the next band is the least at one k-point, among the states within 0.1 eV of the edge.", "Coordinates of k are in the reciprocal axes of the conventional cell.", "The remaining notes are on the crystal's structure and ground state.", "A real form can lie above another if it is made at high pressure or temperature. DFT can also misrank two forms, as r²SCAN puts rutile above anatase, and hcp Co above bcc.", "The gap in r²SCAN+rVV10 is typically 20 to 30% too narrow, by our tests."], "caution": "The crystal's structure or ground state is in some doubt; see the notes after the results.", "values": {"electron_mass_mₑ": 0.9, "electron_masses_by_direction_mₑ": {"along a": 0.35, "along b": 2.6, "along c": 10}, "electron_mass_within_layers_mₑ": 0.62, "electron_density_of_states_mass_mₑ": 1.8, "effective_density_of_conduction_states_at_300_K_per_cm3": 6e+19, "conduction_bottom_at": "near k = (0, 0, 0.11)", "distance_to_the_next_conduction_band_eV": 0.0, "hole_mass_mₑ": 2.9, "hole_masses_by_direction_mₑ": {"along a": 1.4, "along b": 4.0, "along c": 16}, "hole_mass_within_layers_mₑ": 2.1, "hole_density_of_states_mass_mₑ": 5.3, "effective_density_of_valence_states_at_300_K_per_cm3": 3e+20, "valence_top_at": "near k = (0, 0, 0.11)", "distance_to_the_next_valence_band_eV": 0.0}, "structure": {"cell": {"a": 6.719, "b": 16.123, "c": 11.445, "beta": 90.79}, "sites": [["Ge", "4e", 0.1576, 0.1527, 0.279], ["Ge", "4e", 0.1734, 0.6925, 0.7761], ["Ge", "4e", 0.329, 0.1516, 0.7208], ["Ge", "4e", 0.34, 0.5025, 0.7045], ["S", "4e", 0.0732, 0.1691, 0.5998], ["S", "4e", 0.1686, 0.6772, 0.2133], ["S", "4e", 0.1763, 0.6091, 0.622], ["S", "4e", 0.2213, 0.0364, 0.3779], ["S", "4e", 0.2727, 0.1129, 0.1053], ["S", "4e", 0.3294, 0.2442, 0.8633], ["S", "4e", 0.3332, 0.0257, 0.8005], ["S", "4e", 0.4202, 0.6677, 0.9019]], "relaxed_in": "r²SCAN+rVV10", "starting_structure": "a measured one from the Crystallography Open Database"}, "ground_state": {"method": "r²SCAN+rVV10", "program": "dft", "energy_above_hull_meV_per_atom": 8, "magnetic_order": "none"}, "notes_on_the_results": {"notes": ["The remaining notes are on the crystal's structure and ground state.", "The crystal lies 8 meV per atom above another structure of this formula, a measured one (COD 1528803) in space group I-42d, whose strongest bonds, judged by their lengths, form a three-dimensional network."]}, "run_times": {"this_property": ["r²SCAN+rVV10 single point with band energies, 7 runs (48 atoms, 8 k-points): from 21 s (bands at 1 k-point) to 5.7 min (bands at 320 k-points) on 16 vCPUs, summing to 25 min.", "BoltzTraP2, band interpolation and Boltzmann transport (48 atoms, 20 bands, 634 irreducible k-points): 13 s on 4 vCPUs (AMD EPYC).", "Together these used 6.7 vCPU-hours."]}}